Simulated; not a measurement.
{"material": "amorphous SiO₂/largely crystalline HfO₂ with an oxide layer of 50% Ac and 50% Zr", "family": "dipole layers between amorphous silica and largely crystalline hafnia", "design": {"dopant": "Zr", "codopant": "Ac", "share": 50}, "added_cations_1e14_per_cm2": {"Ac": 3.63, "Zr": 3.63}, "method": "Learned potentials made this structure. NEP89 quenched the two films, and PET-MAD relaxed them, and then, with every mass set to 25 u, melted the middle of the stack at 5000 K, held it at 3200 K for 4.5 ps, cooled it to 1400 K in 9 ps and then to 100 K, and relaxed it. r²SCAN at 500 eV (PAW, Γ point, dipole correction) then relaxed it for up to 12 steps, towards 0.12 eV/Å. Atoms tagged 0 stayed where the potentials put them, and those tagged 2 moved as one body. The undoped stacks' and crystalline oxides' values were calculated beforehand in the DFT code, with the same PAW files. A threshold shift is the vacuum step of a blank, which is the same stack with a layer of HfO₂, less this stack's.", "check_against_measurements": "This method missed its check: for six elements, differences between mean shifts were 0.32 V off, where 0.25 was allowed and predicting no change gives 0.44. That supports a large change's direction, and not its size. The other quantities are unchecked. No measured shift was compared for Ac. No measured shift was compared for Zr.", "limits": "There is no silicon channel, gate metal or fixed charge, and the layer was put at the interface by hand. The potentials have no explicit long-range electrostatics. PET-MAD's energies favour large dipoles more than r²SCAN's do, so it probably exaggerates differences between layers. The slab's free faces can set its gap. The melt's height is fixed by an assumed volume for each oxide, which the added thickness mostly repeats.", "note": "This is one small glass. Its step scatters from glass to glass by 0.6 to 1.2 V, depending on the layer, so only the mean of many is a prediction. A state's shares are as the DFT code divides it among the atoms, and another division would give other shares.", "zero_of_the_shifts": "The blank only adds HfO₂ to HfO₂, which should shift nothing, yet its vacuum step lies 0.26 ± 0.05 V from that of the stack with no layer, for an unknown cause. So the zero of these shifts is unsure by about that much, and those from the blank were mostly more negative than the measured ones.", "threshold_shift_of_all_cells_V": {"mean": -0.488, "standard_error": 0.071, "cells": 126, "mean_from_the_stack_with_no_layer": -0.225}, "r2SCAN": {"vacuum_step_hafnia_less_silica_eV": 0.142, "slab_gap_eV": 3.395, "highest_filled_state_shares": {"O": 0.95, "Si": 0.0, "Hf": 0.05, "Zr": 0.0, "Ac": 0.0}, "lowest_empty_state_shares": {"O": 0.35, "Si": 0.07, "Hf": 0.0, "Zr": 0.57, "Ac": 0.01}, "threshold_shift_V": -1.026, "largest_force_left_eV_per_angstrom": 0.047, "dopants": {"Ac": {"effective_coordination_number": 5.03, "oxygen_bond_angstrom": 2.514, "share_of_its_oxygens_on_Si": 0.35, "share_of_its_oxygens_on_Hf": 0.47}, "Zr": {"effective_coordination_number": 4.57, "oxygen_bond_angstrom": 2.043, "share_of_its_oxygens_on_Si": 0.62, "share_of_its_oxygens_on_Hf": 0.19}}, "Si_O_Si_bridges": 40, "oxygens_on_one_Si": 15, "O_O_bonds": 0}, "structure_from_the_learned_potentials": {"cell_angstrom": [10.5, 10.5, 30.0], "elements": "O Si O O O O Si O O O Si O O Si O O Si Si Si O O Si O O O Si Si O Si O O O Si O O Si Si O O Si O Si O Si O O O O Si Si O O Si O O Si O O Si O O O O O O O Si O O O Si O O O Hf O O O O O Hf O O Hf O O Hf O O O Hf O O O Hf O O O Hf O Hf O O O O O O O O O O O Hf O O Hf Hf Hf O O Hf O O Hf Hf Hf Hf Hf Hf Hf O O O Hf Hf Hf O O O O O O Hf O Zr Ac Zr Ac Zr O O O O O O O O Ac Ac O Zr O O O O O", "tags": "0100100010110011011101001011001101001001100010000001001000010111011011111122122211121122122121122121112221121222221121222221212221111111211112121111111111111111111111", "positions_angstrom": [[7.891, 5.193, 6.555], [9.333, 1.883, 10.69], [6.822, 0.282, 8.285], [1.609, 0.13, 8.236], [4.145, 2.874, 10.052], [0.536, 1.276, 6.114], [8.693, 3.921, 7.219], [8.406, 7.182, 8.256], [10.226, 8.366, 12.814], [0.491, 7.145, 8.149], [8.984, 4.686, 10.307], [7.852, 1.846, 10.076], [2.058, 3.404, 5.605], [9.74, 7.282, 9.195], [9.752, 6.091, 10.337], [6.946, 8.941, 10.277], [4.563, 2.6, 8.494], [8.928, 7.575, 13.467], [3.594, 3.636, 15.961], [7.472, 4.848, 10.885], [5.439, 8.671, 7.988], [3.852, 8.837, 10.897], [3.94, 5.146, 5.466], [1.858, 6.798, 5.876], [8.73, 8.2, 14.942], [4.308, 0.776, 6.165], [5.927, 5.047, 10.997], [2.477, 9.39, 11.54], [6.03, 9.64, 9.139], [7.02, 7.79, 6.082], [7.294, 4.981, 15.244], [1.859, 2.032, 10.413], [7.302, 1.797, 8.551], [10.073, 8.64, 10.059], [4.41, 7.724, 5.721], [0.564, 7.515, 6.552], [6.613, 8.973, 11.886], [9.622, 7.086, 5.924], [4.414, 2.258, 5.416], [2.716, 3.452, 10.679], [9.616, 0.919, 11.948], [1.221, 1.483, 9.038], [6.127, 2.892, 8.592], [3.434, 6.524, 6.202], [8.288, 0.611, 14.508], [3.928, 3.719, 7.539], [5.436, 10.142, 5.808], [4.317, 1.161, 7.757], [8.194, 6.815, 6.676], [3.628, 3.622, 5.95], [8.135, 2.38, 7.267], [2.486, 3.886, 12.158], [0.884, 2.815, 6.534], [3.536, 6.479, 7.812], [10.186, 1.215, 9.472], [1.424, 10.497, 6.614], [8.848, 4.271, 8.78], [2.868, 0.084, 5.877], [5.616, 8.594, 6.372], [9.688, 3.437, 11.073], [0.703, 9.109, 6.295], [5.001, 8.581, 12.081], [2.574, 4.886, 9.797], [4.616, 9.941, 9.96], [10.112, 3.799, 6.446], [6.652, 2.406, 13.522], [3.598, 6.057, 9.35], [1.507, 2.741, 8.051], [5.16, 5.564, 9.725], [5.343, 4.993, 12.421], [6.775, 0.805, 13.812], [3.447, 7.4, 10.252], [10.42, 0.886, 15.999], [4.957, 0.985, 18.697], [10.051, 0.53, 23.054], [8.304, 9.914, 22.767], [10.044, 0.695, 20.96], [6.552, 9.592, 24.579], [8.302, 7.191, 22.575], [8.299, 1.941, 22.568], [9.768, 4.704, 19.05], [7.97, 9.069, 19.826], [8.462, 6.263, 18.725], [4.8, 8.445, 24.156], [9.931, 5.858, 20.922], [8.445, 0.902, 18.808], [1.3, 8.447, 24.16], [1.3, 4.668, 22.77], [6.486, 6.362, 20.821], [4.8, 9.915, 22.765], [8.3, 3.192, 24.154], [7.9, 3.755, 19.6], [8.301, 4.666, 22.768], [9.304, 4.202, 17.164], [8.311, 7.233, 20.45], [3.052, 1.9, 24.523], [3.055, 7.151, 24.532], [5.369, 8.817, 19.507], [6.551, 5.78, 23.059], [5.548, 0.219, 14.606], [9.832, 9.891, 19.313], [1.168, 5.631, 18.908], [4.798, 4.667, 22.768], [6.547, 7.152, 24.527], [6.55, 1.9, 24.522], [3.041, 5.873, 20.934], [2.907, 3.211, 20.732], [4.797, 7.192, 22.572], [10.101, 9.013, 17.465], [4.798, 1.941, 22.568], [10.047, 1.898, 24.526], [1.3, 9.916, 22.767], [3.05, 0.53, 23.053], [1.297, 7.194, 22.577], [2.617, 8.003, 19.475], [8.446, 2.073, 20.445], [8.302, 8.444, 24.158], [3.097, 4.471, 19.136], [3.049, 9.593, 24.58], [1.297, 1.943, 22.57], [4.799, 3.192, 24.154], [10.052, 9.591, 24.583], [10.048, 7.149, 24.536], [1.303, 6.971, 20.49], [10.05, 5.782, 23.062], [1.433, 1.842, 20.363], [1.299, 3.194, 24.156], [6.552, 0.529, 23.052], [3.049, 5.782, 23.06], [8.803, 9.753, 16.15], [10.308, 8.302, 20.38], [3.064, 0.676, 20.941], [6.57, 1.057, 20.812], [4.605, 7.253, 20.269], [6.494, 10.284, 18.868], [4.614, 1.924, 20.394], [6.55, 4.34, 24.581], [4.501, 6.098, 18.674], [3.764, 4.478, 14.543], [10.286, 3.104, 20.186], [7.127, 9.769, 17.032], [10.05, 4.339, 24.584], [1.649, 1.143, 17.114], [3.048, 4.34, 24.583], [5.869, 4.052, 14.308], [1.926, 7.584, 17.058], [10.176, 1.473, 14.071], [3.344, 9.966, 14.31], [0.427, 9.685, 11.619], [2.011, 2.676, 18.475], [1.071, 0.376, 18.893], [0.598, 5.991, 15.59], [4.929, 3.604, 19.293], [10.296, 3.414, 14.257], [5.226, 3.359, 16.134], [3.041, 4.669, 17.045], [2.504, 9.964, 16.521], [1.92, 5.791, 13.573], [6.495, 4.789, 17.967], [1.111, 0.299, 13.384], [9.46, 4.907, 15.306], [7.566, 7.879, 12.58], [2.748, 2.256, 15.766], [9.302, 6.026, 13.476], [6.872, 10.475, 12.389], [2.793, 7.694, 14.695]]}, "structure_after_r2SCAN": {"cell_angstrom": [10.5, 10.5, 30.0], "elements": "O Si O O O O Si O O O Si O O Si O O Si Si Si O O Si O O O Si Si O Si O O O Si O O Si Si O O Si O Si O Si O O O O Si Si O O Si O O Si O O Si O O O O O O O Si O O O Si O O O Hf O O O O O Hf O O Hf O O Hf O O O Hf O O O Hf O O O Hf O Hf O O O O O O O O O O O Hf O O Hf Hf Hf O O Hf O O Hf Hf Hf Hf Hf Hf Hf O O O Hf Hf Hf O O O O O O Hf O Zr Ac Zr Ac Zr O O O O O O O O Ac Ac O Zr O O O O O", "tags": "0100100010110011011101001011001101001001100010000001001000010111011011111122122211121122122121122121112221121222221121222221212221111111211112121111111111111111111111", "positions_angstrom": [[7.891, 5.193, 6.555], [9.33, 1.842, 10.712], [6.822, 0.282, 8.285], [1.609, 0.13, 8.236], [4.129, 2.842, 10.028], [0.536, 1.276, 6.114], [8.693, 3.921, 7.219], [8.406, 7.182, 8.256], [10.124, 8.007, 12.754], [0.491, 7.145, 8.149], [8.948, 4.676, 10.318], [7.845, 1.816, 10.08], [2.058, 3.404, 5.605], [9.74, 7.282, 9.195], [9.75, 6.068, 10.318], [6.942, 8.858, 10.21], [4.563, 2.6, 8.494], [8.783, 7.286, 13.417], [3.292, 2.929, 15.981], [7.43, 4.885, 10.857], [5.439, 8.671, 7.988], [3.799, 8.826, 10.881], [3.94, 5.146, 5.466], [1.858, 6.798, 5.876], [8.434, 8.056, 14.787], [4.308, 0.776, 6.165], [5.912, 5.126, 11.143], [2.455, 9.378, 11.602], [6.03, 9.64, 9.139], [7.02, 7.79, 6.082], [6.929, 4.575, 15.35], [1.854, 2.029, 10.404], [7.302, 1.797, 8.551], [10.038, 8.632, 10.053], [4.41, 7.724, 5.721], [0.564, 7.515, 6.552], [6.587, 8.751, 11.811], [9.622, 7.086, 5.924], [4.414, 2.258, 5.416], [2.716, 3.445, 10.631], [9.632, 0.84, 11.941], [1.221, 1.483, 9.038], [6.127, 2.892, 8.592], [3.434, 6.524, 6.202], [8.002, 0.418, 14.614], [3.928, 3.719, 7.539], [5.436, 10.142, 5.808], [4.317, 1.161, 7.757], [8.194, 6.815, 6.676], [3.628, 3.622, 5.95], [8.135, 2.38, 7.267], [2.513, 3.874, 12.104], [0.884, 2.815, 6.534], [3.536, 6.479, 7.812], [10.17, 1.281, 9.43], [1.424, 10.497, 6.614], [8.848, 4.271, 8.78], [2.868, 0.084, 5.877], [5.616, 8.594, 6.372], [9.634, 3.418, 11.091], [0.703, 9.109, 6.295], [4.974, 8.375, 11.964], [2.551, 4.862, 9.729], [4.612, 9.936, 9.97], [10.112, 3.799, 6.446], [6.379, 2.118, 13.454], [3.548, 6.083, 9.368], [1.507, 2.741, 8.051], [5.081, 5.652, 9.903], [5.345, 4.86, 12.55], [6.562, 0.533, 13.777], [3.276, 7.472, 10.146], [10.086, 0.411, 16.131], [4.374, 0.246, 18.754], [9.485, -0.227, 23.114], [7.737, 9.157, 22.828], [9.48, -0.032, 21.019], [5.985, 8.835, 24.639], [7.736, 6.434, 22.636], [7.733, 1.184, 22.628], [9.262, 3.987, 19.116], [7.423, 8.362, 19.86], [7.958, 5.559, 18.785], [4.234, 7.688, 24.217], [9.38, 5.124, 20.984], [7.926, 0.194, 18.832], [0.734, 7.69, 24.22], [0.733, 3.911, 22.83], [5.929, 5.653, 20.838], [4.234, 9.158, 22.825], [7.734, 2.435, 24.214], [7.402, 3.024, 19.584], [7.735, 3.909, 22.828], [8.967, 3.557, 17.186], [7.764, 6.525, 20.505], [2.486, 1.142, 24.584], [2.489, 6.394, 24.592], [4.863, 8.028, 19.394], [5.984, 5.022, 23.119], [5.314, -0.136, 14.46], [9.302, 9.174, 19.357], [0.682, 4.943, 18.98], [4.232, 3.91, 22.829], [5.981, 6.394, 24.587], [5.983, 1.143, 24.582], [2.493, 5.142, 21.01], [2.362, 2.484, 20.828], [4.23, 6.435, 22.632], [9.518, 8.468, 17.48], [4.232, 1.184, 22.628], [9.481, 1.141, 24.587], [0.734, 9.159, 22.827], [2.484, -0.227, 23.113], [0.731, 6.437, 22.638], [2.108, 7.389, 19.741], [7.903, 1.35, 20.484], [7.736, 7.687, 24.218], [2.562, 3.752, 19.235], [2.483, 8.836, 24.64], [0.731, 1.186, 22.63], [4.233, 2.435, 24.214], [9.486, 8.834, 24.643], [9.482, 6.392, 24.596], [0.749, 6.255, 20.571], [9.484, 5.025, 23.122], [0.883, 1.122, 20.455], [0.732, 2.437, 24.216], [5.986, -0.228, 23.112], [2.483, 5.025, 23.121], [8.34, 9.391, 16.224], [9.744, 7.569, 20.419], [2.513, -0.053, 21.006], [6.022, 0.324, 20.841], [4.03, 6.602, 20.372], [5.956, 9.567, 18.876], [4.07, 1.198, 20.455], [5.983, 3.583, 24.642], [3.837, 5.485, 18.747], [3.396, 3.84, 14.602], [9.746, 2.384, 20.26], [6.603, 9.179, 17.01], [9.484, 3.582, 24.644], [1.295, 0.467, 17.256], [2.482, 3.583, 24.644], [5.525, 3.667, 14.352], [1.84, 6.884, 17.212], [9.936, 1.13, 14.258], [3.121, 9.475, 14.511], [0.362, 9.503, 11.754], [1.504, 2.008, 18.571], [0.544, -0.303, 18.964], [0.211, 5.556, 15.838], [4.412, 2.919, 19.421], [10.046, 3.076, 14.367], [4.939, 2.734, 16.128], [2.735, 3.89, 17.131], [2.182, 9.306, 16.692], [1.489, 5.335, 13.722], [5.92, 4.216, 18.086], [0.85, -0.114, 13.566], [9.091, 4.508, 15.468], [7.481, 7.542, 12.399], [2.457, 1.528, 15.823], [9.119, 5.732, 13.583], [6.91, 10.206, 12.393], [2.579, 7.126, 14.82]]}, "run_times": ["melt and quench of 2 cells with the learned potential PET-MAD, 64 runs (166 atoms): 3,029 to 5,940 s each on 4 vCPUs (AMD EPYC, Intel Xeon).", "r²SCAN relaxation, 128 runs (166 atoms): 300 to 3,095 s each on 16 vCPUs (AMD EPYC, Intel Xeon).", "HSE06 single point, 4 runs (166 atoms): 790 to 1,558 s each on 16 vCPUs (AMD EPYC, Intel Xeon)."]}